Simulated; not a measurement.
{"formula": "K4PdAs2S8", "space_group": "P-1", "property": "electric field gradients and quadrupole couplings", "method": {"name": "r²SCAN+rVV10", "program": "dft", "known_error": "In our tests on 74 crystals, 83 quadrupole couplings of various elements lay typically 10% from the measured ones, and within 25% four times in five, though small ones can be far off."}, "notes": ["The gradients are for atoms at rest. Vzz is the tensor's principal value of largest size. A coupling is the size of eQVzz/h, for the isotope's tabulated quadrupole moment Q (Stone, IAEA, INDC(NDS)-0833, 2021). A site's number counts its element's sites in the structure's order.", "The remaining notes are on the crystal's structure and ground state.", "The gap in r²SCAN+rVV10 is typically 20 to 30% too narrow, by our tests."], "caution": "Some of these results are doubtful; see the notes after them.", "structure": {"cell": {"a": 6.366, "b": 6.894, "c": 9.089, "alpha": 88.05, "beta": 82.96, "gamma": 84.06}, "sites": [["K", "2i", 0.2477, 0.7902, 0.5292], ["K", "2i", 0.2985, 0.3394, 0.1378], ["Pd", "1a", 0, 0, 0], ["As", "2i", 0.1717, 0.2782, 0.7359], ["S", "2i", 0.1497, 0.8136, 0.1902], ["S", "2i", 0.2133, 0.5531, 0.8238], ["S", "2i", 0.2476, 0.266, 0.4994], ["S", "2i", 0.331, 0.0377, 0.8615]], "relaxed_in": "r²SCAN+rVV10", "starting_structure": "a calculated one from the Open Quantum Materials Database"}, "values": {"sites": {"K1": {"Vzz_1e21_V_per_m2": 1.68, "asymmetry": 0.43, "isotope": "39K", "quadrupole_coupling_size_MHz": 2.45, "highest_NQR_line_MHz": 1.26}, "K2": {"Vzz_1e21_V_per_m2": 0.92, "asymmetry": 0.83, "isotope": "39K", "quadrupole_coupling_size_MHz": 1.34, "highest_NQR_line_MHz": 0.743}, "Pd": {"Vzz_1e21_V_per_m2": null}, "As": {"Vzz_1e21_V_per_m2": 5.35, "asymmetry": 0.99, "isotope": "75As", "quadrupole_coupling_size_MHz": 40.3, "highest_NQR_line_MHz": 23.2}, "S1": {"Vzz_1e21_V_per_m2": -17.5, "asymmetry": 0.98, "isotope": "33S", "quadrupole_coupling_size_MHz": 29.4, "highest_NQR_line_MHz": 16.9}, "S2": {"Vzz_1e21_V_per_m2": 23.1, "asymmetry": 0.18, "isotope": "33S", "quadrupole_coupling_size_MHz": 38.7, "highest_NQR_line_MHz": 19.5}, "S3": {"Vzz_1e21_V_per_m2": 20.9, "asymmetry": 0.12, "isotope": "33S", "quadrupole_coupling_size_MHz": 35.1, "highest_NQR_line_MHz": 17.6}, "S4": {"Vzz_1e21_V_per_m2": -17.2, "asymmetry": 0.95, "isotope": "33S", "quadrupole_coupling_size_MHz": 28.8, "highest_NQR_line_MHz": 16.4}}}, "ground_state": {"method": "r²SCAN+rVV10", "program": "dft", "energy_above_hull_meV_per_atom": 0, "magnetic_order": "none"}, "notes_on_the_results": {"notes": ["In 10²¹ V/m², Vzz comes out as −11.8 (asymmetry 0.07) at Pd. That isn't given as a value, since it's what is left of large parts that cancel, on which our codes have disagreed.", "By Löwdin's projections, As's p orbital along the axis of Vzz holds 0.92 electrons, and the two across it 0.92 each on average. These counts move charge from anions to cations, so they compare only between sites with like neighbours, and to about 0.03 electron. In our tests an imbalance of under 0.2 electron followed the gradient poorly.", "Where the asymmetry is near 1, Vzz's sign and axis say little."]}, "run_times": {"this_property": ["r²SCAN+rVV10 single point with electric field gradients (15 atoms, 108 k-points): 13 s on 16 vCPUs (Intel Xeon).", "r²SCAN+rVV10 single point (15 atoms, 108 k-points): 22 s on 16 vCPUs (Intel Xeon).", "Together these used 9.3 vCPU-minutes."]}}